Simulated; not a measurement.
{"formula": "CaSc2O4", "space_group": "Fd-3m", "property": "band gap under pressure", "method": {"name": "r²SCAN, from cells of slightly less and more volume with the shape and atoms relaxed, at 0 K", "program": "dft", "known_error": "In our tests of r²SCAN on nine mostly stiff crystals without moments, the gap's dE/d ln V was on average 1.0 eV from the measured one and its dE/dP 7 meV per GPa, though a soft crystal's error per GPa can be many times that."}, "notes": ["The remaining notes are on the crystal's structure and ground state.", "The gap in r²SCAN is typically 20 to 30% too narrow, by our tests."], "values": {"gap_slope_with_pressure_meV_per_GPa": 8.1, "gap_slope_with_log_volume_eV": -1.18, "least_direct_gap_slope_with_log_volume_eV": -1.84, "hydrostatic_bulk_modulus_GPa": 146}, "structure": {"origin_choice": 2, "cell": {"a": 9.068}, "sites": [["Ca", "8a", 0.125, 0.125, 0.125], ["Sc", "16d", 0.5, 0.5, 0.5], ["O", "32e", 0.2662, 0.2662, 0.2662]], "relaxed_in": "r²SCAN", "starting_structure": "a calculated one from the Open Quantum Materials Database"}, "ground_state": {"method": "r²SCAN", "program": "dft", "energy_above_hull_meV_per_atom": 25, "band_gap_eV": 4.31, "magnetic_order": "none"}, "notes_on_the_results": {"notes": ["With 2% less and more volume (steps of 0.02 in ln V), and the shape and atoms relaxed, the pressure changes by +3.03 and −2.79 GPa, which is a bulk modulus of 146 GPa.", "The r²SCAN gap changes by +22 meV when squeezed and by −25 meV when stretched, so dE/d ln V is −1.18 eV and dE/dP is 8.1 meV per GPa.", "The least direct gap changes by +36 meV when squeezed and by −38 meV when stretched, so its dE/d ln V is −1.84 eV and its dE/dP is 12.6 meV per GPa.", "The remaining notes are on the crystal's structure and ground state.", "The crystal lies 25 meV per atom above another structure of this formula, a measured one (COD 1528585) in space group Pnma."]}, "run_times": {"this_property": ["r²SCAN relaxation in a fixed cell, 3 runs (14 atoms, 6×6×6 k-mesh): from 9 s (1 step) to 12 s (3 steps) on 4 vCPUs (AMD EPYC), summing to 33 s.", "r²SCAN single point with band energies, 3 runs (14 atoms, 4×4×4 k-mesh, bands at 22 k-points): 10 to 11 s each on 4 vCPUs (AMD EPYC), summing to 31 s.", "Together these used 4.3 vCPU-minutes."]}}